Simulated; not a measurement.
{"formula": "Rb2LiAmCl6", "space_group": "Fm-3m", "property": "effective masses", "method": {"name": "r²SCAN+rVV10 without spin–orbit coupling or phonons, as the bare bands' conductivity masses, averaged over each edge's carriers at 300 K", "program": "The DFT code and BoltzTraP2 26.3.1"}, "notes": ["The distance to the next band is the least at one k-point, among the states within 0.1 eV of the edge.", "The masses are averaged over magnetic domains.", "The moments are held in their order, which a real crystal may have lost at 300 K. Another order, even of nearly the same energy, can halve or double a heavy mass.", "In reality an actinide's 5f bands are much changed by spin–orbit coupling and by correlation, which are left out, so the figures for any edge that is made of them are only a rough guide.", "The remaining notes are on the crystal's structure and ground state.", "Nearly all the compounds of Am from which the hull is built are copies of like elements' compounds, so a missing competing phase is likelier than usual.", "A partly filled 5f shell has several states in r²SCAN, and a calculation can end in one that is up to 0.1 eV per atom above the lowest, with another gap and another ranking of the magnetic orders. In our tests against measurement, r²SCAN bound trivalent americium too weakly, by about 0.8 eV for each Am atom, and tetravalent by 0.4. So it can make americium divalent where it really isn't.", "The ground state's moments on americium are the spins alone, without the orbital moments that spin–orbit coupling brings. In trivalent americium, the usual kind, the orbital moment cancels the spin, so americium may really have no moment.", "r²SCAN puts the filled 5f levels of americium too high and the empty ones too low, so the real gap may be much wider than r²SCAN's, as it was by 1.5 to 2 eV in our tests of three dioxides.", "r²SCAN+rVV10 can choose the wrong magnetic order, or give one to a crystal that really has none."], "caution": "Some of these results are doubtful; see the notes after them.", "values": {"electron_mass_mₑ": 14, "electron_density_of_states_mass_mₑ": 12, "effective_density_of_conduction_states_at_300_K_per_cm3": 9.8e+20, "distance_to_the_next_conduction_band_of_its_spin_eV": 2.5, "hole_mass_mₑ": 17, "hole_density_of_states_mass_mₑ": 10, "effective_density_of_valence_states_at_300_K_per_cm3": 8.5e+20, "distance_to_the_next_valence_band_of_its_spin_eV": 0.17}, "structure": {"cell": {"a": 10.375}, "sites": [["Rb", "8c", 0.25, 0.25, 0.25], ["Li", "4a", 0, 0, 0], ["Am", "4b", 0.5, 0.5, 0.5], ["Cl", "24e", 0.242, 0, 0]], "relaxed_in": "r²SCAN+rVV10", "starting_structure": "a guess, made by putting other elements into another crystal's structure, with its cell estimated from like compounds, by learned potentials and a fit to DFT's volumes"}, "ground_state": {"method": "r²SCAN+rVV10", "program": "dft", "energy_above_hull_meV_per_atom": 42, "magnetic_order": "antiferromagnetic", "kind_of_order_is_decided_in_this_method": false}, "notes_on_the_results": {"notes": ["The gap of these bands, 0.57 eV, is well under HSE06's, 2.98, so their edges may be other states than the real ones, or have other shapes.", "The magnetic cell is twice as large as the crystal's primitive cell. That folds the bands, so the next band can be the same one, brought from another wavevector.", "The remaining notes are on the crystal's structure and ground state.", "The magnetic order is undecided, since the lowest states are too close to rank with confidence.", "A distortion to a lower symmetry strains the crystal by up to 1.1% and shifts atoms by up to 0.03 Å, which is averaged out in the structure that is given."], "on_the_method": {"known_error": "We have no test on magnets or on bands as narrow as its electrons' and holes', whose masses depend strongly on the functional, and whose real carriers often hop as small polarons."}}, "run_times": {"this_property": ["r²SCAN+rVV10 single point with band energies, 4 runs (20 atoms, 75 k-points, spin-polarised): from 56 s (bands at 34 k-points) to 2.7 min (bands at 320 k-points) on 16 vCPUs, summing to 7.9 min.", "BoltzTraP2, band interpolation and Boltzmann transport (20 atoms, 10 bands, 187 irreducible k-points): 4 s on 4 vCPUs (AMD EPYC).", "Together these used 2.1 vCPU-hours."]}}